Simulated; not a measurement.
{"formula": "Zn3BeSe4", "space_group": "I-42m", "property": "relaxed structure and formation energy", "method": {"name": "r²SCAN", "program": "dft", "known_error": "On compounds other than oxides and halides in our tests, it missed measured formation enthalpies by 0.06 eV per atom and volumes by 1.6% on average. Its competing phases and elements may have used any of our builds. Put on one zero, their energies agreed within 0.13 meV per atom in nine of ten, but about one magnetic run in fifty ended in another state."}, "notes": ["A learned potential took the relaxation's first steps, and DFT finished it. No distortion of lower symmetry was looked for, except any that an order of spins or orbitals brings, so the crystal may be unstable against one.", "The hull is built from a list of measured and predicted phases of these elements, in the same method. Most of those were relaxed by a learned potential and then loosely by DFT, which in a few left the potential's cell as it was.", "A label such as Zn1 counts that element's sites, in the structure's order.", "The formation energy is relative to hcp Zn, hcp Be and trigonal Se.", "Our list of phases has no other structure of this formula, so none was compared.", "The gap in r²SCAN is typically 20 to 30% too narrow, by our tests."], "values": {"formation_energy_eV_per_atom": -0.863, "energy_above_hull_meV_per_atom": 10, "cohesive_energy_eV_per_atom": 3.15, "band_gap_eV": 2.47, "gap_is_direct": true, "least_direct_gap_eV": 2.47, "density_g_per_cm3": 5.1, "volume_Å3_per_atom": 21.21, "magnetic_order": "none", "dimensions_of_bonding": 3, "is_polar": false, "nearest_neighbours_Å": {"Be–Se": 2.25, "Zn–Se": 2.44}, "neighbours": {"Zn1": "4 Se at 2.46 Å [ZnSe₄ tetrahedron, angles 106 to 116°]", "Zn2": "4 Se at 2.44 Å [ZnSe₄ tetrahedron]", "Be": "4 Se at 2.25 Å [BeSe₄ tetrahedron]", "Se": "1 Be at 2.25 Å and 3 Zn (2 at 2.44 and 1 at 2.46 Å)"}, "shortest_distances_of_other_pairs_Å": {"Zn–Zn": 3.91, "Zn–Be": 3.91}, "lowest_mixture_of_other_formulas": [{"formula": "ZnSe", "space_group": "F-43m", "share_of_atoms": 0.75, "formation_energy_eV_per_atom": -0.851, "structure_is_from": "the Materials Project"}, {"formula": "BeSe", "space_group": "F-43m", "share_of_atoms": 0.25, "formation_energy_eV_per_atom": -0.939, "structure_is_from": "the Materials Project"}], "energy_above_that_mixture_meV_per_atom": 10}, "structure": {"cell": {"a": 5.542, "c": 11.049}, "sites": [["Zn", "2a", 0, 0, 0], ["Zn", "4d", 0, 0.5, 0.25], ["Be", "2b", 0, 0, 0.5], ["Se", "8i", 0.2342, 0.2342, 0.3815]], "relaxed_in": "r²SCAN", "before_relaxation": {"source": "a calculated one from the Alexandria database", "space_group": "I-42m", "cell": {"a": 5.6, "c": 11.155}, "sites": [["Zn", "2a", 0, 0, 0], ["Zn", "4d", 0, 0.5, 0.25], ["Be", "2b", 0, 0, 0.5], ["Se", "8i", 0.2327, 0.2327, 0.3821]]}}, "notes_on_the_results": {"notes": ["Through its 4 Se, each Zn shares corners with 8 Zn (Zn–Se–Zn 106 to 107°) and 4 Be. Through its 4 Se, Be shares corners with 12 Zn.", "No moments survive from a start with parallel spins.", "The band gap is direct, at Γ."]}, "run_times": {"relaxation_and_ground_state": ["The learned potential PET-MAD, first guess at the structure, which DFT may not use (8 atoms): 13 s on 4 vCPUs (AMD EPYC).", "r²SCAN single point, 2 runs (8 atoms): 8 s (75 k-points, spin-polarised) and 15 s (245 k-points) on 4 vCPUs (AMD EPYC).", "r²SCAN relaxation (8 atoms, 75 k-points, 2 steps): 9 s on 4 vCPUs (AMD EPYC).", "r²SCAN single point with band energies, 2 runs (8 atoms, 75 k-points): 5 s (bands at 3 k-points) and 24 s (bands at 61 k-points) on 4 vCPUs (AMD EPYC).", "Together these used 4.9 vCPU-minutes."]}}